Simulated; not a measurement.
{"formula": "AgInGa2", "space_group": "P2_1/m", "property": "optical response and colour of a metal", "method": {"name": "r²SCAN", "program": "dft", "known_error": "In our tests on 21 metals, its reflectance near 633 nm missed the measured one by 4 percentage points in the median, but by 19 to 28 in copper, TiN and AuAl₂, and in an earlier test by 38 in VN."}, "notes": ["The spectrum is that of independent particles, without local fields or spin–orbit coupling. The free electrons' damping isn't calculated, but taken as 0.1 eV. The transitions between bands are smeared by 0.1 eV, and their lifetimes, which would smooth peaks and dips, are left out.", "A reflectance is a flat surface's at normal incidence, and the colour is that of its mirror reflection in daylight. They and ε are means over polarisations. The film is free-standing and has that mean ε, and the sunlight is AM1.5G. The sphere is far smaller than the wavelength, and a value for a range is a mean over photon energy.", "r²SCAN puts the filled d bands of Ag too high, so any transitions from them begin too low, in a true metal by some tenths of an eV.", "The lowest plasmon is taken as the first energy at which ε₁ rises through zero with an ε₂ under 2, or under 5 if that zero is sharp. The strongest peak of energy loss can lie far higher. Over 8 eV ε₁ often grazes zero, so the plasmon can be many eV wide, and another zero could have counted. Its energy hasn't been tested against measurement."], "structure": {"cell": {"a": 4.215, "b": 8.489, "c": 4.999, "beta": 114.47}, "sites": [["Ag", "2e", 0.195, 0.25, 0.3888], ["In", "2e", 0.8967, 0.25, 0.801], ["Ga", "4f", 0.3564, 0.5293, 0.717]], "relaxed_in": "r²SCAN", "starting_structure": "a calculated one from the Alexandria database"}, "values": {"unscreened_plasma_energy_of_free_electrons_eV": 7.44, "least_unscreened_plasma_energy_over_polarisations_eV": 6.83, "polarisation_of_plasmon_and_onset": "in the direction in which the crystal conducts best", "lowest_plasmon_eV": 12.21, "interband_onset_eV": null, "reflectance_percent": {"450 nm": 78, "550 nm": 77, "633 nm": 75, "650 nm": 75}, "permittivity_at_633_nm": {"ε1": -23, "ε2": 28}, "interband_ε2": {"0.5 eV": 102, "0.75 eV": 55, "1 eV": 46, "1.25 eV": 42, "1.5 eV": 36, "2 eV": 27, "3 eV": 10, "5 eV": 2.3}, "plasmonic_quality_−ε1/ε2_at_633_nm": 0.84, "colour_CIELAB": {"L*": 90, "a*": -1, "b*": -1, "C*": 1}, "sunlight_absorbed_by_an_opaque_piece_percent": 21, "daylight_through_a_10_nm_film_percent": 13, "width_of_hyperbolic_range_eV": 0.0, "absorption_of_a_small_sphere_in_water_um2_per_um3": {"400 to 700 nm": 7.9, "700 to 1350 nm": 2.5}, "mean_interband_ε2_from_800_to_2500_nm": 52}, "ground_state": {"method": "r²SCAN", "program": "dft", "energy_above_hull_meV_per_atom": 106, "magnetic_order": "none"}, "notes_on_the_results": {"notes": ["The free electrons' plasma energy is 7.44 eV (8.0 along b, 7.5 along a and 6.8 perpendicular to the ab plane). The plasmon is given for light polarised in the direction in which the crystal conducts best. With the transitions between bands, the lowest plasmon lies at 12.21 eV, where that polarisation's ε₁ rises through zero and ε₂, with the free electrons' part, is 0.55.", "For light polarised in the direction in which the crystal conducts best, the ε₂ of the transitions between bands is already over 1 at 0.3 eV, the lowest energy that is looked at, so no onset is given. A clear window, in which it stays under 1 just above the plasmon, is looked for only where the plasmon lies under 5 eV.", "At 633 nm, by axis, ε is −36 + 31i perpendicular to the ab plane, −17 + 26i along a and −17 + 26i along b. Depending on the polarisation, the reflectance runs from 71 to 82%, a contrast of 11 points.", "The absorption of a small sphere of it in water has no strong, clear peak between 0.5 and 5 eV, but rises to 132 μm² per μm³ by 5 eV. The sphere's plasmon needs ε₁ near −3.5 and a small ε₂.", "The remaining notes are on the crystal's structure and ground state.", "The crystal's structure is within 0.1 Å of space group Cmcm."]}, "run_times": {"this_property": ["r²SCAN single point with independent-particle optics (8 atoms, 400 k-points, 200-point k-mesh for the optics, 107 bands, k·p interpolation between the k-points): 2.1 min on 4 vCPUs (AMD EPYC)."]}}